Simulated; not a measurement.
{"material": "amorphous SiO₂/largely crystalline HfO₂ with an oxide layer of 75% Ta and 25% Al", "family": "dipole layers between amorphous silica and largely crystalline hafnia", "design": {"dopant": "Al", "codopant": "Ta", "share": 75}, "added_cations_1e14_per_cm2": {"Al": 1.81, "Ta": 5.44}, "method": "Learned potentials made this structure. NEP89 quenched the two films, and PET-MAD relaxed them, and then, with every mass set to 25 u, melted the middle of the stack at 5000 K, held it at 3200 K for 4.5 ps, cooled it to 1400 K in 9 ps and then to 100 K, and relaxed it. r²SCAN at 500 eV (PAW, Γ point, dipole correction) then relaxed it for up to 12 steps, towards 0.12 eV/Å. Atoms tagged 0 stayed where the potentials put them, and those tagged 2 moved as one body. The undoped stacks' and crystalline oxides' values were calculated beforehand in the DFT code, with the same PAW files. A threshold shift is the vacuum step of a blank, which is the same stack with a layer of HfO₂, less this stack's.", "check_against_measurements": "This method missed its check: for six elements, differences between mean shifts were 0.32 V off, where 0.25 was allowed and predicting no change gives 0.44. That supports a large change's direction, and not its size. The other quantities are unchecked. Measured with Al alone, in other stacks: +40 mV for each 10¹⁴/cm² (Suarez-Segovia et al., IEEE Electron Device Letters), and +0.12 V for 0.56 nm of its oxide (Zheng et al., IEEE Transactions on Electron Devices, 2022).", "limits": "There is no silicon channel, gate metal or fixed charge, and the layer was put at the interface by hand. The potentials have no explicit long-range electrostatics. PET-MAD's energies favour large dipoles more than r²SCAN's do, so it probably exaggerates differences between layers. The slab's free faces can set its gap. The melt's height is fixed by an assumed volume for each oxide, which the added thickness mostly repeats.", "note": "This is one small glass. Its step scatters from glass to glass by 0.6 to 1.2 V, depending on the layer, so only the mean of many is a prediction. A state's shares are as the DFT code divides it among the atoms, and another division would give other shares.", "zero_of_the_shifts": "The blank only adds HfO₂ to HfO₂, which should shift nothing, yet its vacuum step lies 0.26 ± 0.05 V from that of the stack with no layer, for an unknown cause. So the zero of these shifts is unsure by about that much, and those from the blank were mostly more negative than the measured ones.", "threshold_shift_of_all_cells_V": {"mean": 0.017, "standard_error": 0.079, "cells": 126, "mean_from_the_stack_with_no_layer": 0.278}, "r2SCAN": {"vacuum_step_hafnia_less_silica_eV": -1.618, "slab_gap_eV": 4.082, "highest_filled_state_shares": {"O": 0.95, "Si": 0.0, "Hf": 0.04, "Al": 0.0, "Ta": 0.0}, "lowest_empty_state_shares": {"O": 0.36, "Si": 0.0, "Hf": 0.13, "Al": 0.0, "Ta": 0.51}, "threshold_shift_V": 0.329, "largest_force_left_eV_per_angstrom": 0.072, "dopants": {"Al": {"effective_coordination_number": 4.6, "oxygen_bond_angstrom": 1.835, "share_of_its_oxygens_on_Si": 0.11, "share_of_its_oxygens_on_Hf": 0.67}, "Ta": {"effective_coordination_number": 4.98, "oxygen_bond_angstrom": 1.94, "share_of_its_oxygens_on_Si": 0.07, "share_of_its_oxygens_on_Hf": 0.67}}, "Si_O_Si_bridges": 46, "oxygens_on_one_Si": 4, "O_O_bonds": 0}, "structure_from_the_learned_potentials": {"cell_angstrom": [10.5, 10.5, 29.0], "elements": "O O O Si O Si Si Si Si O O O Si O O Si O O Si O Si O O Si O Si O Si O Si O O O O O Si O O Si O Si O O O O O O Si O O O O O O O Si O Si Si Si Si O Si O O O O O Si O O O O Hf O Hf Hf O O O O O O O O O Hf Hf O O O Hf O Hf O O O O Hf O Hf O O O Hf O Hf Hf O O O O Hf Hf Hf O Hf Hf O Hf O O O Hf Hf Hf O O O Hf O Hf O O O O O O O O Hf O O O Al Ta O O Ta Ta Ta O O O Ta O O O Al O O O O O Ta O O O O O", "tags": "10100111100101111100001100001000111111010101001000010001111010110101010022122122122221112121112222212211211121221221111211112212122111212111122211111111111111111111111111", "positions_angstrom": [[3.094, 5.364, 9.818], [8.64, 5.703, 7.361], [2.229, 9.813, 8.962], [5.654, 4.928, 6.551], [6.681, 10.021, 8.66], [5.95, 0.94, 8.962], [0.35, 3.746, 11.868], [3.09, 6.421, 11.074], [1.709, 4.857, 9.118], [6.353, 4.644, 7.998], [8.553, 8.902, 7.243], [0.141, 2.135, 11.766], [1.719, 0.686, 8.342], [9.106, 10.347, 12.651], [7.528, 6.184, 11.566], [9.64, 9.651, 11.314], [4.504, 0.807, 9.716], [0.687, 10.088, 11.235], [2.967, 1.622, 5.773], [2.766, 3.223, 5.462], [8.082, 9.222, 8.74], [2.188, 3.916, 7.831], [7.844, 7.726, 9.364], [1.182, 1.108, 11.079], [8.873, 7.211, 5.214], [7.969, 4.474, 8.208], [9.904, 9.843, 5.202], [2.728, 4.519, 6.415], [9.373, 4.429, 12.176], [0.227, 0.651, 5.743], [0.451, 7.987, 6.583], [4.494, 1.259, 5.279], [6.763, 3.81, 11.649], [9.032, 10.013, 9.816], [8.444, 4.479, 9.728], [2.96, 8.405, 9.124], [1.276, 1.622, 9.548], [6.596, 8.613, 11.401], [8.563, 2.838, 5.82], [2.646, 1.232, 11.705], [8.208, 5.837, 5.79], [6.852, 1.732, 10.088], [2.876, 1.287, 7.367], [5.05, 1.82, 12.046], [8.455, 3.114, 7.434], [5.592, 3.574, 5.686], [6.988, 4.548, 16.144], [9.53, 8.482, 6.029], [0.432, 0.506, 7.358], [6.58, 5.996, 5.743], [1.726, 0.815, 5.081], [2.284, 7.692, 10.422], [4.114, 5.325, 6.677], [0.811, 6.047, 8.37], [7.326, 1.817, 5.404], [7.819, 7.629, 10.98], [4.314, 9.714, 11.806], [4.12, 0.743, 11.313], [5.02, 8.46, 11.06], [1.43, 6.865, 7.118], [6.55, 2.215, 11.637], [1.761, 5.754, 5.966], [8.025, 4.703, 11.271], [0.875, 4.254, 10.407], [8.563, 4.352, 5.134], [3.743, 6.903, 14.626], [5.712, 1.647, 7.518], [4.547, 8.522, 9.481], [5.797, 2.002, 5.947], [9.272, 8.088, 11.531], [2.737, 7.598, 7.748], [9.898, 2.016, 5.439], [8.147, 3.083, 22.106], [9.62, 10.082, 23.49], [2.076, 0.996, 16.577], [9.622, 3.082, 23.491], [1.783, 8.332, 22.387], [6.543, 8.379, 20.032], [0.416, 4.83, 23.858], [2.896, 6.582, 22.103], [5.516, 1.725, 15.797], [5.617, 6.584, 21.909], [8.475, 1.334, 23.919], [3.224, 4.832, 23.917], [8.145, 6.586, 22.107], [9.24, 6.82, 17.498], [5.531, 3.08, 19.764], [2.857, 5.045, 18.392], [0.416, 8.333, 23.861], [6.347, 8.228, 16.784], [5.616, 10.083, 21.91], [2.86, 1.458, 18.422], [6.984, 6.274, 18.494], [0.037, 6.615, 19.838], [0.37, 3.082, 21.903], [5.664, 1.332, 23.866], [2.898, 3.083, 22.102], [8.476, 8.335, 23.919], [4.37, 3.081, 23.493], [4.326, 1.379, 19.997], [7.033, 1.334, 22.394], [3.223, 1.333, 23.916], [1.475, 4.936, 20.237], [7.064, 10.212, 18.175], [7.035, 4.834, 22.393], [9.239, 2.791, 14.502], [5.475, 6.317, 19.867], [0.238, 10.081, 19.807], [0.367, 10.081, 21.904], [6.701, 4.718, 20.385], [0.368, 6.583, 21.904], [8.476, 4.835, 23.918], [8.277, 4.677, 17.648], [7.031, 8.334, 22.396], [1.785, 4.831, 22.387], [1.56, 1.32, 20.134], [8.247, 1.412, 18.637], [5.217, 3.701, 16.191], [1.012, 3.905, 13.372], [4.367, 10.082, 23.494], [1.447, 8.296, 20.303], [6.834, 1.273, 20.234], [9.481, 4.942, 19.546], [2.576, 5.308, 14.253], [1.784, 1.333, 22.387], [9.621, 6.583, 23.49], [9.411, 8.415, 19.634], [5.665, 4.832, 23.863], [4.263, 4.619, 19.875], [4.368, 6.581, 23.493], [5.619, 3.082, 21.909], [7.756, 8.089, 18.288], [9.762, 4.796, 16.209], [4.566, 5.716, 17.052], [3.223, 8.332, 23.915], [3.99, 9.194, 19.842], [0.415, 1.334, 23.858], [4.674, 0.204, 17.859], [1.275, 6.634, 18.25], [6.931, 3.003, 18.274], [0.217, 3.198, 19.721], [2.895, 10.083, 22.103], [8.144, 10.084, 22.106], [5.663, 8.332, 23.868], [10.111, 4.319, 14.506], [8.731, 1.044, 14.091], [4.818, 9.414, 15.237], [2.412, 5.784, 12.341], [4.568, 7.506, 16.173], [5.878, 10.471, 16.265], [0.692, 10.247, 16.525], [0.694, 8.369, 16.12], [4.012, 4.06, 14.699], [4.178, 3.098, 17.896], [5.444, 10.246, 19.668], [9.443, 2.923, 18.07], [7.648, 0.228, 15.414], [9.796, 0.043, 17.825], [2.705, 8.32, 18.928], [3.61, 6.804, 19.273], [1.725, 9.865, 18.42], [1.737, 3.213, 18.408], [10.361, 0.348, 14.999], [0.433, 6.043, 14.515], [0.396, 6.479, 16.397], [1.997, 5.324, 16.358], [3.294, 8.236, 17.197], [4.554, 6.981, 11.524], [7.439, 1.665, 12.835], [9.538, 1.316, 20.114]]}, "structure_after_r2SCAN": {"cell_angstrom": [10.5, 10.5, 29.0], "elements": "O O O Si O Si Si Si Si O O O Si O O Si O O Si O Si O O Si O Si O Si O Si O O O O O Si O O Si O Si O O O O O O Si O O O O O O O Si O Si Si Si Si O Si O O O O O Si O O O O Hf O Hf Hf O O O O O O O O O Hf Hf O O O Hf O Hf O O O O Hf O Hf O O O Hf O Hf Hf O O O O Hf Hf Hf O Hf Hf O Hf O O O Hf Hf Hf O O O Hf O Hf O O O O O O O O Hf O O O Al Ta O O Ta Ta Ta O O O Ta O O O Al O O O O O Ta O O O O O", "tags": "10100111100101111100001100001000111111010101001000010001111010110101010022122122122221112121112222212211211121221221111211112212122111212111122211111111111111111111111111", "positions_angstrom": [[3.096, 5.371, 9.798], [8.64, 5.703, 7.361], [2.221, 9.816, 8.966], [5.654, 4.928, 6.551], [6.681, 10.021, 8.66], [5.926, 0.929, 8.948], [0.334, 3.744, 11.834], [3.058, 6.428, 11.051], [1.709, 4.858, 9.107], [6.353, 4.644, 7.998], [8.553, 8.902, 7.243], [0.082, 2.14, 11.728], [1.719, 0.686, 8.342], [9.028, 10.351, 12.602], [7.504, 6.197, 11.567], [9.62, 9.648, 11.303], [4.479, 0.784, 9.696], [0.665, 10.086, 11.247], [2.967, 1.622, 5.773], [2.766, 3.223, 5.462], [8.082, 9.222, 8.74], [2.188, 3.916, 7.831], [7.824, 7.732, 9.369], [1.141, 1.108, 11.069], [8.873, 7.211, 5.214], [7.969, 4.474, 8.208], [9.904, 9.843, 5.202], [2.728, 4.519, 6.415], [9.363, 4.461, 12.175], [0.227, 0.651, 5.743], [0.451, 7.987, 6.583], [4.494, 1.259, 5.279], [6.756, 3.831, 11.665], [9.038, 10.011, 9.801], [8.437, 4.479, 9.734], [2.955, 8.41, 9.116], [1.257, 1.621, 9.541], [6.569, 8.612, 11.415], [8.563, 2.838, 5.82], [2.6, 1.234, 11.696], [8.208, 5.837, 5.79], [6.807, 1.774, 10.048], [2.876, 1.287, 7.367], [4.96, 1.914, 11.968], [8.455, 3.114, 7.434], [5.592, 3.574, 5.686], [6.842, 4.667, 15.95], [9.53, 8.482, 6.029], [0.432, 0.506, 7.358], [6.58, 5.996, 5.743], [1.726, 0.815, 5.081], [2.262, 7.701, 10.404], [4.114, 5.325, 6.677], [0.811, 6.047, 8.37], [7.326, 1.817, 5.404], [7.795, 7.642, 10.982], [4.309, 9.751, 11.814], [4.076, 0.764, 11.288], [4.99, 8.475, 11.076], [1.43, 6.865, 7.118], [6.476, 2.252, 11.58], [1.761, 5.754, 5.966], [8.007, 4.724, 11.266], [0.862, 4.243, 10.381], [8.563, 4.352, 5.134], [3.602, 6.941, 14.474], [5.712, 1.647, 7.518], [4.536, 8.525, 9.493], [5.797, 2.002, 5.947], [9.253, 8.086, 11.527], [2.737, 7.598, 7.748], [9.898, 2.016, 5.439], [7.927, 3.159, 21.915], [9.401, 10.158, 23.3], [1.97, 1.054, 16.416], [9.403, 3.158, 23.3], [1.564, 8.408, 22.197], [6.354, 8.453, 19.863], [0.197, 4.906, 23.668], [2.677, 6.658, 21.912], [5.44, 1.786, 15.652], [5.398, 6.66, 21.718], [8.256, 1.41, 23.728], [3.004, 4.908, 23.726], [7.925, 6.662, 21.916], [9.08, 6.927, 17.322], [5.335, 3.147, 19.573], [2.663, 5.123, 18.23], [0.196, 8.409, 23.67], [6.19, 8.296, 16.618], [5.397, 10.159, 21.719], [2.692, 1.54, 18.252], [6.831, 6.358, 18.33], [-0.154, 6.695, 19.647], [0.15, 3.158, 21.712], [5.445, 1.408, 23.675], [2.679, 3.159, 21.912], [8.256, 8.411, 23.729], [4.151, 3.157, 23.302], [4.134, 1.442, 19.836], [6.814, 1.41, 22.204], [3.003, 1.409, 23.725], [1.274, 5.015, 20.051], [6.894, 10.266, 18.03], [6.816, 4.91, 22.202], [9.082, 2.839, 14.401], [5.285, 6.383, 19.676], [0.05, 10.159, 19.617], [0.148, 10.157, 21.713], [6.502, 4.786, 20.187], [0.148, 6.659, 21.713], [8.257, 4.911, 23.728], [8.09, 4.765, 17.472], [6.812, 8.41, 22.205], [1.566, 4.907, 22.197], [1.36, 1.391, 19.944], [8.066, 1.491, 18.436], [5.11, 3.751, 16.066], [0.948, 3.88, 13.354], [4.148, 10.158, 23.303], [1.257, 8.362, 20.114], [6.647, 1.367, 20.037], [9.298, 5.021, 19.362], [2.465, 5.307, 14.172], [1.565, 1.409, 22.196], [9.401, 6.659, 23.3], [9.225, 8.498, 19.47], [5.445, 4.908, 23.672], [4.069, 4.686, 19.699], [4.148, 6.657, 23.302], [5.4, 3.158, 21.718], [7.592, 8.164, 18.123], [9.576, 4.887, 16.032], [4.41, 5.784, 16.925], [3.003, 8.408, 23.724], [3.804, 9.262, 19.638], [0.196, 1.41, 23.668], [4.524, 0.282, 17.686], [1.097, 6.715, 18.068], [6.739, 3.094, 18.065], [0.025, 3.272, 19.53], [2.676, 10.159, 21.913], [7.925, 10.16, 21.916], [5.444, 8.408, 23.677], [9.949, 4.376, 14.337], [8.62, 1.073, 14.022], [4.669, 9.473, 15.071], [2.315, 5.76, 12.259], [4.419, 7.568, 16.008], [5.731, 10.519, 16.116], [0.586, 10.303, 16.364], [0.538, 8.432, 15.93], [3.906, 4.073, 14.582], [4.016, 3.139, 17.738], [5.261, 10.31, 19.498], [9.262, 3.004, 17.886], [7.563, 0.246, 15.359], [9.66, 0.133, 17.636], [2.522, 8.376, 18.746], [3.409, 6.869, 19.121], [1.554, 9.914, 18.247], [1.557, 3.286, 18.234], [10.306, 0.438, 14.832], [0.284, 6.091, 14.339], [0.22, 6.549, 16.21], [1.825, 5.373, 16.208], [3.128, 8.287, 17.023], [4.504, 7.002, 11.545], [7.315, 1.607, 12.759], [9.335, 1.391, 19.919]]}, "run_times": ["melt and quench of 2 cells with the learned potential PET-MAD, 64 runs (170 atoms): 2,696 to 5,265 s each on 4 vCPUs (AMD EPYC, Intel Xeon).", "r²SCAN relaxation, 128 runs (170 atoms): 122 to 1,030 s each on 16 vCPUs (AMD EPYC, Intel Xeon).", "HSE06 single point, 4 runs (170 atoms): 577 to 1,175 s each on 16 vCPUs (Intel Xeon)."]}